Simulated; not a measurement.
{"formula": "Ni8SnAs2", "space_group": "P-1", "property": "Bader charges", "method": {"name": "r²SCAN, with Bader's analysis of the density", "program": "our DFT code", "known_error": "In our tests on over 100 crystals, our DFT code's and VASP's mean charges of an element differed by 0.01 e in the median, and by about 0.3 e at most, in perchlorates, where our DFT code's match a calculation with all the electrons."}, "notes": ["Sites are numbered by element in the order of the structure's list, and are given only where an element's atoms differ by 0.05 e or more.", "A Bader charge is not an oxidation state: in a salt it's usually smaller, and in an alloy it also counts how the atoms share the space.", "Our own script averages the atoms' charges, and gives any maximum of the density on a bond between two like atoms of a non-metal or metalloid to those atoms.", "Electrons between the atoms, as in an electride, count as an atom's unless the density has a maximum there.", "The values leave out spin–orbit coupling."], "structure": {"cell": {"a": 4.462, "b": 5.037, "c": 6.773, "alpha": 108.19, "beta": 106.91, "gamma": 97.83}, "sites": [["Ni", "2i", 0.1909, 0.9481, 0.38], ["Ni", "2i", 0.2032, 0.4585, 0.3602], ["Ni", "2i", 0.2697, 0.6024, 0.0233], ["Ni", "2i", 0.375, 0.8745, 0.7596], ["Sn", "1a", 0, 0, 0], ["As", "2i", 0.3008, 0.3595, 0.6814]], "relaxed_in": "r²SCAN", "starting_structure": "a calculated one from the Alexandria database"}, "values": {"mean_charges_e": {"Ni": -0.01, "Sn": 0.48, "As": -0.2}, "charges_of_unlike_sites_e": {"Ni1": -0.01, "Ni2": 0.03, "Ni3": -0.07, "Ni4": 0.01}, "mean_basin_volumes_Å3": {"Ni": 11.2, "Sn": 15.9, "As": 14.0}}, "ground_state": {"method": "r²SCAN", "program": "our DFT code", "energy_above_hull_meV_per_atom": 34, "magnetic_order": "none"}, "run_times": {"this_property": ["Our DFT code, r²SCAN single point with Bader charges (11 atoms, 700 k-points): 44 s on 16 vCPUs (AMD EPYC)."]}}